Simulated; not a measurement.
{"material": "amorphous SiO₂/largely crystalline HfO₂ with an oxide layer of 75% V and 25% Be", "family": "dipole layers between amorphous silica and largely crystalline hafnia", "design": {"dopant": "Be", "codopant": "V", "share": 75}, "added_cations_1e14_per_cm2": {"Be": 1.81, "V": 5.44}, "method": "Learned potentials made this structure. NEP89 quenched the two films, and PET-MAD relaxed them, and then, with every mass set to 25 u, melted the middle of the stack at 5000 K, held it at 3200 K for 4.5 ps, cooled it to 1400 K in 9 ps and then to 100 K, and relaxed it. r²SCAN at 500 eV (PAW, Γ point, dipole correction) then relaxed it for up to 12 steps, towards 0.12 eV/Å. Atoms tagged 0 stayed where the potentials put them, and those tagged 2 moved as one body. The undoped stacks' and crystalline oxides' values were calculated beforehand in the DFT code, with the same PAW files. A threshold shift is the vacuum step of a blank, which is the same stack with a layer of HfO₂, less this stack's.", "check_against_measurements": "This method missed its check: for six elements, differences between mean shifts were 0.32 V off, where 0.25 was allowed and predicting no change gives 0.44. That supports a large change's direction, and not its size. The other quantities are unchecked. No measured shift was compared for Be. No measured shift was compared for V.", "limits": "There is no silicon channel, gate metal or fixed charge, and the layer was put at the interface by hand. The potentials have no explicit long-range electrostatics. PET-MAD's energies favour large dipoles more than r²SCAN's do, so it probably exaggerates differences between layers. The slab's free faces can set its gap. The melt's height is fixed by an assumed volume for each oxide, which the added thickness mostly repeats.", "note": "This is one small glass. Its step scatters from glass to glass by 0.6 to 1.2 V, depending on the layer, so only the mean of many is a prediction. A state's shares are as the DFT code divides it among the atoms, and another division would give other shares.", "zero_of_the_shifts": "The blank only adds HfO₂ to HfO₂, which should shift nothing, yet its vacuum step lies 0.26 ± 0.05 V from that of the stack with no layer, for an unknown cause. So the zero of these shifts is unsure by about that much, and those from the blank were mostly more negative than the measured ones.", "threshold_shift_of_all_cells_V": {"mean": 0.0, "standard_error": 0.072, "cells": 127, "mean_from_the_stack_with_no_layer": 0.265}, "r2SCAN": {"vacuum_step_hafnia_less_silica_eV": -2.201, "slab_gap_eV": 1.806, "highest_filled_state_shares": {"O": 0.93, "Si": 0.0, "Hf": 0.05, "Be": 0.0, "V": 0.03}, "lowest_empty_state_shares": {"O": 0.24, "Si": 0.0, "Hf": 0.03, "Be": 0.0, "V": 0.72}, "threshold_shift_V": 0.541, "largest_force_left_eV_per_angstrom": 0.083, "dopants": {"Be": {"effective_coordination_number": 3.32, "oxygen_bond_angstrom": 1.579, "share_of_its_oxygens_on_Si": 0.29, "share_of_its_oxygens_on_Hf": 0.43}, "V": {"effective_coordination_number": 3.88, "oxygen_bond_angstrom": 1.734, "share_of_its_oxygens_on_Si": 0.21, "share_of_its_oxygens_on_Hf": 0.62}}, "Si_O_Si_bridges": 44, "oxygens_on_one_Si": 8, "O_O_bonds": 0}, "structure_from_the_learned_potentials": {"cell_angstrom": [10.5, 10.5, 29.0], "elements": "O O O O O O Si O O O O Si O Si O O O O O O Si Si O O O Si O O Si Si O O Si O O O Si Si O O O Si O Si O Si O O O O O Si Si Si O O Si Si O Si O Si O Si O O O Si O O O Si O Hf Hf O O Hf O Hf Hf O O Hf O O Hf O O O O O Hf Hf Hf O O O O O O Hf O Hf O O O Hf O Hf O Hf Hf Hf O O Hf O O O O O O Hf O O O O O O O O Hf O O O Hf Hf O O Hf Hf O O Be O V O O V O Be V V O O O O O O O O V O O O O V O", "tags": "0111001010010010101010111001010000101100101101000110011100100100110111011222112211222222211111112221222212221112211111212111122211211221212221111111111111111111111111111", "positions_angstrom": [[5.513, 0.102, 5.332], [9.802, 0.633, 9.685], [10.247, 6.134, 12.043], [6.265, 7.138, 10.198], [1.048, 9.253, 6.096], [4.401, 6.578, 8.22], [4.309, 3.548, 9.42], [0.268, 1.223, 5.291], [6.616, 9.52, 12.08], [9.171, 1.807, 7.277], [7.974, 6.078, 5.163], [4.335, 2.117, 12.018], [6.774, 4.021, 6.141], [9.333, 6.546, 7.905], [8.18, 1.134, 11.639], [2.059, 8.61, 8.409], [9.608, 6.566, 9.515], [5.366, 3.629, 8.223], [9.242, 5.22, 14.284], [2.837, 3.448, 8.783], [5.131, 7.659, 9.219], [8.251, 4.642, 5.941], [4.358, 4.84, 10.366], [9.291, 9.311, 11.723], [5.726, 1.385, 12.375], [6.03, 10.327, 8.346], [4.247, 4.987, 6.178], [6.395, 0.307, 9.848], [10.263, 1.562, 8.43], [2.375, 8.706, 9.973], [8.074, 7.434, 7.35], [4.642, 2.486, 5.924], [9.298, 1.867, 5.657], [9.106, 3.44, 5.219], [0.35, 0.795, 12.152], [2.879, 0.58, 5.831], [6.687, 0.525, 11.424], [0.356, 6.369, 10.565], [4.71, 0.629, 7.805], [7.489, 8.835, 5.236], [3.108, 1.141, 12.462], [4.408, 0.924, 6.215], [1.348, 7.651, 10.668], [1.824, 0.992, 11.487], [7.22, 0.104, 7.293], [2.863, 6.466, 13.823], [5.75, 8.758, 8.109], [9.016, 5.047, 7.331], [2.831, 7.26, 6.275], [1.7, 2.474, 10.847], [2.077, 10.206, 10.532], [1.318, 0.357, 6.211], [1.547, 7.996, 7.002], [1.482, 3.549, 9.664], [2.432, 8.09, 13.866], [1.214, 5.054, 10.158], [7.268, 7.373, 5.916], [4.265, 6.544, 6.598], [7.738, 7.223, 12.596], [5.257, 3.793, 6.61], [1.049, 0.831, 7.748], [4.563, 5.002, 11.966], [5.643, 7.14, 5.956], [7.098, 10.354, 5.681], [4.478, 2.262, 10.396], [3.95, 8.372, 10.133], [0.276, 7.023, 7.284], [9.562, 0.367, 11.27], [3.43, 6.099, 12.376], [0.169, 3.053, 8.886], [8.124, 0.929, 5.019], [10.416, 6.097, 13.643], [2.12, 9.966, 20.294], [0.44, 1.909, 23.55], [0.441, 7.164, 23.549], [5.693, 3.062, 23.972], [5.572, 3.378, 16.509], [4.067, 5.867, 19.814], [9.195, 8.313, 23.973], [9.192, 9.749, 22.445], [0.346, 1.032, 19.826], [4.376, 4.268, 18.534], [2.186, 8.311, 23.975], [7.44, 7.165, 23.554], [7.44, 0.66, 21.964], [3.94, 0.659, 21.962], [2.191, 4.498, 22.452], [5.691, 8.313, 23.981], [9.191, 5.871, 23.922], [5.69, 4.784, 20.483], [5.564, 1.994, 19.887], [1.64, 1.942, 16.184], [7.323, 0.942, 19.788], [2.048, 8.753, 18.553], [4.676, 5.356, 16.493], [6.292, 8.673, 16.558], [7.444, 3.386, 22.157], [3.941, 5.911, 21.967], [0.444, 5.902, 21.969], [9.195, 9.993, 20.109], [0.442, 3.376, 22.16], [3.94, 7.162, 23.553], [5.688, 0.622, 23.919], [2.19, 9.747, 22.443], [2.282, 4.752, 20.367], [0.441, 8.626, 22.15], [2.194, 5.869, 23.923], [5.692, 4.502, 22.448], [4.614, 6.812, 17.908], [3.87, 0.766, 19.766], [10.448, 2.093, 18.039], [5.69, 9.75, 22.449], [9.195, 4.5, 22.451], [7.248, 5.931, 19.92], [7.802, 7.667, 18.905], [9.207, 5.051, 20.198], [5.723, 8.611, 18.586], [5.692, 9.986, 20.258], [2.189, 3.058, 23.98], [1.646, 8.251, 16.562], [3.941, 3.385, 22.163], [2.131, 1.973, 19.606], [0.504, 4.471, 18.372], [2.052, 3.113, 17.685], [8.776, 0.922, 16.154], [9.19, 0.619, 23.917], [3.942, 8.633, 22.164], [0.44, 0.652, 21.965], [6.687, 5.621, 15.746], [7.271, 2.141, 18.074], [7.44, 5.912, 21.969], [3.89, 9.596, 18.418], [9.012, 3.623, 18.47], [9.191, 3.061, 23.977], [5.689, 5.871, 23.921], [9.042, 2.168, 20.043], [7.441, 1.916, 23.546], [0.675, 5.83, 19.813], [7.44, 8.633, 22.162], [2.19, 0.617, 23.916], [3.94, 1.912, 23.548], [0.176, 0.698, 16.5], [2.363, 7.097, 19.563], [0.641, 10.22, 18.234], [6.673, 6.554, 11.533], [10.481, 7.741, 19.059], [7.994, 8.81, 12.839], [7.226, 4.611, 18.498], [8.462, 3.428, 16.356], [7.366, 9.923, 16.143], [2.857, 4.514, 16.623], [7.649, 1.984, 16.479], [9.109, 8.766, 18.638], [1.142, 8.509, 14.942], [4.012, 1.824, 17.928], [1.441, 5.686, 14.058], [9.21, 9.036, 16.99], [6.046, 5.422, 12.281], [0.751, 10.113, 14.818], [3.99, 6.273, 14.916], [4.191, 3.572, 12.689], [7.327, 10.058, 18.273], [8.298, 5.11, 15.814], [5.613, 7.268, 20.11], [6.437, 0.767, 15.93], [10.266, 7.626, 14.296], [7.942, 9.354, 14.488], [5.401, 2.912, 18.107], [9.102, 5.886, 16.989]]}, "structure_after_r2SCAN": {"cell_angstrom": [10.5, 10.5, 29.0], "elements": "O O O O O O Si O O O O Si O Si O O O O O O Si Si O O O Si O O Si Si O O Si O O O Si Si O O O Si O Si O Si O O O O O Si Si Si O O Si Si O Si O Si O Si O O O Si O O O Si O Hf Hf O O Hf O Hf Hf O O Hf O O Hf O O O O O Hf Hf Hf O O O O O O Hf O Hf O O O Hf O Hf O Hf Hf Hf O O Hf O O O O O O Hf O O O O O O O O Hf O O O Hf Hf O O Hf Hf O O Be O V O O V O Be V V O O O O O O O O V O O O O V O", "tags": "0111001010010010101010111001010000101100101101000110011100100100110111011222112211222222211111112221222212221112211111212111122211211221212221111111111111111111111111111", "positions_angstrom": [[5.513, 0.102, 5.332], [9.805, 0.623, 9.679], [10.298, 6.047, 12.031], [6.269, 7.128, 10.173], [1.048, 9.253, 6.096], [4.401, 6.578, 8.22], [4.313, 3.512, 9.414], [0.268, 1.223, 5.291], [6.682, 9.465, 12.059], [9.171, 1.807, 7.277], [7.974, 6.078, 5.163], [4.364, 2.072, 12.008], [6.774, 4.021, 6.141], [9.333, 6.546, 7.905], [8.205, 1.097, 11.658], [2.059, 8.61, 8.409], [9.614, 6.561, 9.518], [5.366, 3.629, 8.223], [9.28, 5.053, 14.271], [2.837, 3.448, 8.783], [5.127, 7.662, 9.209], [8.251, 4.642, 5.941], [4.422, 4.791, 10.366], [9.354, 9.292, 11.701], [5.743, 1.318, 12.36], [6.03, 10.327, 8.346], [4.247, 4.987, 6.178], [6.417, 0.29, 9.847], [10.263, 1.562, 8.43], [2.375, 8.705, 9.971], [8.074, 7.434, 7.35], [4.642, 2.486, 5.924], [9.298, 1.867, 5.657], [9.106, 3.44, 5.219], [0.368, 0.812, 12.148], [2.879, 0.58, 5.831], [6.721, 0.481, 11.416], [0.377, 6.359, 10.549], [4.71, 0.629, 7.805], [7.489, 8.835, 5.236], [3.123, 1.123, 12.462], [4.408, 0.924, 6.215], [1.348, 7.653, 10.679], [1.844, 0.999, 11.481], [7.22, 0.104, 7.293], [2.858, 6.325, 13.798], [5.75, 8.758, 8.109], [9.016, 5.047, 7.331], [2.831, 7.26, 6.275], [1.726, 2.494, 10.867], [2.08, 10.211, 10.523], [1.318, 0.357, 6.211], [1.547, 7.996, 7.002], [1.488, 3.548, 9.663], [2.426, 7.941, 13.851], [1.244, 5.066, 10.116], [7.268, 7.373, 5.916], [4.265, 6.544, 6.598], [7.837, 7.149, 12.464], [5.257, 3.793, 6.61], [1.049, 0.831, 7.748], [4.584, 4.96, 11.961], [5.643, 7.14, 5.956], [7.098, 10.354, 5.681], [4.479, 2.221, 10.386], [3.951, 8.369, 10.136], [0.276, 7.023, 7.284], [9.596, 0.362, 11.262], [3.38, 5.986, 12.333], [0.164, 3.043, 8.913], [8.124, 0.929, 5.019], [10.439, 5.957, 13.625], [2.147, 9.81, 20.245], [0.466, 1.765, 23.499], [0.467, 7.02, 23.498], [5.719, 2.918, 23.921], [5.606, 3.212, 16.463], [4.081, 5.729, 19.765], [9.22, 8.169, 23.922], [9.217, 9.605, 22.394], [0.376, 0.864, 19.774], [4.469, 4.188, 18.47], [2.211, 8.167, 23.924], [7.466, 7.021, 23.503], [7.466, 0.516, 21.913], [3.966, 0.516, 21.911], [2.217, 4.354, 22.401], [5.717, 8.169, 23.93], [9.217, 5.727, 23.871], [5.694, 4.632, 20.449], [5.643, 1.835, 19.85], [1.739, 1.796, 16.157], [7.386, 0.763, 19.738], [2.102, 8.611, 18.515], [4.678, 5.218, 16.451], [6.341, 8.497, 16.508], [7.47, 3.242, 22.106], [3.966, 5.767, 21.916], [0.47, 5.758, 21.918], [9.231, 9.824, 20.068], [0.468, 3.233, 22.109], [3.966, 7.018, 23.502], [5.714, 0.478, 23.868], [2.215, 9.603, 22.392], [2.321, 4.605, 20.315], [0.466, 8.482, 22.099], [2.219, 5.725, 23.872], [5.718, 4.358, 22.397], [4.602, 6.706, 17.841], [3.932, 0.641, 19.709], [10.495, 1.946, 17.983], [5.716, 9.606, 22.398], [9.22, 4.356, 22.4], [7.268, 5.714, 19.866], [7.818, 7.428, 18.832], [9.22, 4.881, 20.12], [5.751, 8.44, 18.532], [5.73, 9.824, 20.202], [2.214, 2.915, 23.929], [1.658, 8.072, 16.543], [3.967, 3.241, 22.112], [2.158, 1.81, 19.586], [0.573, 4.304, 18.345], [2.134, 2.957, 17.665], [8.844, 0.676, 16.172], [9.215, 0.475, 23.866], [3.967, 8.489, 22.113], [0.466, 0.508, 21.914], [6.726, 5.424, 15.73], [7.311, 1.919, 17.996], [7.465, 5.768, 21.918], [3.929, 9.47, 18.368], [9.075, 3.465, 18.363], [9.217, 2.917, 23.926], [5.715, 5.727, 23.87], [9.08, 2.01, 19.984], [7.467, 1.772, 23.495], [0.698, 5.678, 19.764], [7.466, 8.489, 22.112], [2.215, 0.473, 23.865], [3.966, 1.768, 23.497], [0.274, 0.561, 16.451], [2.376, 6.942, 19.502], [0.682, 10.06, 18.167], [6.668, 6.537, 11.493], [10.481, 7.568, 19.05], [8.06, 8.728, 12.768], [7.167, 4.287, 18.507], [8.434, 3.18, 16.234], [7.426, 9.734, 16.085], [2.884, 4.384, 16.596], [7.698, 1.718, 16.426], [9.104, 8.565, 18.584], [1.148, 8.351, 14.932], [4.073, 1.756, 17.945], [1.449, 5.533, 14.066], [9.246, 8.752, 16.946], [6.026, 5.473, 12.318], [0.779, 9.956, 14.775], [4.012, 6.123, 14.863], [4.271, 3.523, 12.694], [7.413, 9.847, 18.236], [8.312, 4.866, 15.77], [5.653, 7.098, 20.048], [6.502, 0.583, 15.861], [10.269, 7.464, 14.307], [8.017, 9.192, 14.443], [5.546, 2.827, 18.082], [9.083, 5.485, 17.084]]}, "run_times": ["melt and quench of 2 cells with the learned potential PET-MAD, 64 runs (169 atoms): 3,076 to 5,686 s each on 4 vCPUs (AMD EPYC, Intel Xeon).", "r²SCAN relaxation, 127 runs (169 atoms): 107 to 1,197 s each on 16 vCPUs (AMD EPYC, Intel Xeon).", "HSE06 single point, 4 runs (169 atoms): 589 to 665 s each on 16 vCPUs (AMD EPYC)."]}